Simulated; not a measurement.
{"fragment": "HBr", "formula": "HBr", "face": "hexagonal MoSi₂(10-11)", "about": "Part of a network of reactions for the thermal atomic layer deposition of MoSi2 on itself. The slab was cut from the crystal at rev-vdW-DF2's lattice (a = 4.612, c = 6.600 Å), and is 6.8 Å thick, with its lowest 45% of atoms held and Si outermost. In rev-vdW-DF2 it had the lowest surface energy, by only 0.7%, of 24 endings of 6 low-index faces that aren't polar, each in its smallest cell, at chemical potentials midway between those of the film's equilibria with its two neighbouring solids. In rev-vdW-DF2's tests of this slab with Cl, CO and an adatom, a finer k-mesh than the energies' moved an energy of adsorption by up to 0.02 eV (1.5%), a wider cell (where the site was the same) by 0.02 eV (1.3%), and more held layers by 0.03 eV (2.0%), where the percentages are of those energies' mean size. The solid MoSi2 of a cycle's reactions is the usual form, against which this one's static energy is +0.028 eV an atom in rev-vdW-DF2. The film is taken to be this form of the crystal, though it may grow in another, or be amorphous.", "method": "Plane-wave PAW DFT. rev-vdW-DF2 made the structures and vibrations, from starts that learned potentials proposed, and r²SCAN+rVV10, optB88-vdW and RPBE are single points on those structures. optB88-vdW is close kin to rev-vdW-DF2, so their agreement shows little, and RPBE has no dispersion, so it binds large fragments too weakly. A star marks what is adsorbed. Each fragment is alone in its cell on a clean face, where a film that grows is crowded and rough. Energies are electronic, with no zero-point energy unless they say so. The slab is Mo18Si42, with its lowest 27 atoms held, in a cell of 1.07 nm² by 22.5 Å, with a dipole correction. Its k-mesh is 2×2 shifted for structures and 3×3 for energies, which are extrapolated from a Gaussian smearing of 0.2 eV. Each energy had a search for lower electronic states. rev-vdW-DF2's also tested for a magnet, and the other methods have spin only where it found one. Free molecules and solids were relaxed in rev-vdW-DF2 too, in cells and meshes of their own, and each method has one cutoff for them and the slab. Atoms count as bonded within 1.22 times the sum of their covalent radii plus 0.1 Å, and hollows of different stacking aren't told apart. Wavenumbers are with the slab held still, so by the reduced mass the stretch of a bond to one of its atoms is too low, by up to about half where that atom is much the lighter.", "search": "The learned potential PET-MAD relaxed 32 starts, which were made by docking it at random sites. It then tried 16 changes to the lowest. Another learned potential relaxed 48 more starts. DFT relaxed 5 of the proposed structures.", "known_errors": ["Against 9 binding energies of H, O and small molecules on Ru, Rh and Ir, derived from measurements, the mean absolute error was 0.33 eV (29% of the mean size) in rev-vdW-DF2, 0.49 (43%) in r²SCAN+rVV10, 0.33 (29%) in optB88-vdW and 0.29 (25%) in RPBE. In rev-vdW-DF2, all of them were too strong. RPBE's error is mostly that of NH₃ and two alkanes, which it binds too weakly or not at all. In rev-vdW-DF2, 7 differences between them of over 0.2 eV (0.61 on average) were 25% off, and 100% had the right sign. So rev-vdW-DF2 missed our pass mark (0.2 eV and 25%, with differences under 50% off and 85% right in sign). Trends between faces are barely tested. No measured case had a halogen, a precursor or a large ligand, or was on Mo or a compound.", "A random 75 early fragments were searched again, about three times as hard and from another seed. In rev-vdW-DF2 that found a state over 0.1 eV lower (3% of a mean formation energy) in 6 of them, by at most 0.8 eV. The larger ones among them had had about 50 to 65 starts on PET-MAD, where later ones have 112."], "first_starts_that_became_something_else_on_PET-MAD": {"Br* + H*": 11}, "adsorption_energy_eV": {"reaction": "HBr(g) → HBr*", "rev-vdW-DF2": -0.29, "r²SCAN+rVV10": -0.3, "optB88-vdW": -0.33, "RPBE": 0.04, "range": "0.37 eV, 154% of their mean size (0.04 eV without RPBE)", "signs": "differ, but only by RPBE's"}, "desorption": {"about": "Whole, by detailed balance with an ideal gas, assuming that every collision sticks with no barrier, on 15 sites a nm². It may react sooner. The adsorbate's atoms vibrate harmonically on a rigid slab, with imaginary modes and those under 50 cm⁻¹ raised to that, which understates the entropy of what is loosely bound.", "°C": [200, 300, 400], "rev-vdW-DF2_zero_point_change_on_adsorbing_eV": 0.02, "free_energy_of_adsorption_at_10_Pa_eV": {"rev-vdW-DF2": [0.71, 0.91, 1.11], "r²SCAN+rVV10": [0.71, 0.91, 1.11], "optB88-vdW": [0.68, 0.88, 1.08]}, "log10_rate_constant_per_s": {"rev-vdW-DF2": [11.6, 12.0, 12.2], "r²SCAN+rVV10": [11.5, 11.9, 12.2], "optB88-vdW": [11.2, 11.6, 11.9], "range": [0.4, 0.4, 0.3]}, "unbound_at_this_structure_or_too_weakly_bound_for_a_rate_in": ["RPBE"]}, "in_rev-vdW-DF2": {"bonded": "no bond to the slab", "bonds_to_the_slab_Å": "none, and the nearest contact is 2.58 Å", "own_bonds_Å": {"Br1–H2": 1.46}, "bader_charge_e": -0.07, "bader_charges_e": {"Br1": -0.19, "H2": 0.12}, "work_function_eV": {"clean": 5.07, "with_it": 5.29}, "largest_move_of_a_slab_atom_Å": 0.03, "wavenumbers_cm-1": "8 26 42 217 312 2174", "poses_and_their_eV_above_it_on_the_structures_mesh": [["no bond to the slab", 0.0], ["no bond to the slab", 0.04]], "structure_Å": "Br1 0.00 0.00 2.70; H2 -0.63 0.70 1.58"}, "run_times": ["a search for a fragment's poses with the learned potential PET-MAD (62 atoms): 78 s on 16 vCPUs (AMD EPYC).", "relaxations with a learned potential, and not DFT (62 atoms): 6 s on one shared H100.", "rev-vdW-DF2 relaxation of a slab, 6 runs (60 to 62 atoms): 35 to 163 s each on 16 vCPUs (AMD EPYC, Intel Xeon).", "rev-vdW-DF2 single point on a slab, with a search for lower electronic states, 3 runs (60 to 62 atoms): 17 to 202 s each on 16 vCPUs (AMD EPYC).", "r²SCAN+rVV10 single point on a slab, with a search for lower electronic states, 2 runs (60 to 62 atoms): 61 to 72 s each on 16 vCPUs (AMD EPYC).", "optB88-vdW single point on a slab, with a search for lower electronic states, 2 runs (60 to 62 atoms): 47 to 101 s each on 16 vCPUs (Intel Xeon).", "RPBE single point on a slab, with a search for lower electronic states, 2 runs (60 to 62 atoms): 34 to 117 s each on 16 vCPUs (Intel Xeon).", "rev-vdW-DF2 force constants of an adsorbate by finite differences in the DFT code (62 atoms): 110 s on 16 vCPUs (Intel Xeon)."]}